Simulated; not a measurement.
{"formula": "ZnGa2Te3Se", "space_group": "P1", "property": "Seebeck coefficient against doping and temperature", "of": {"carriers": "electrons"}, "method": {"name": "Boltzmann equation at a constant relaxation time, on HSE06's bands with spin–orbit coupling, as our own script fitted them to its levels and r²SCAN's", "program": "The DFT code and BoltzTraP2 26.3.1", "known_error": "In our only tests with gaps over 1 eV in r²SCAN, on three oxides and TiCoSb, whose gaps reach 2.2 eV, it fell short of all 14 measured coefficients, typically by a third."}, "notes": ["BoltzTraP2 interpolated the bands from 587 k-points that symmetry leaves distinct, and misses further points near the edges by about 1 meV.", "Each mass is that of one parabolic band with as many electrons and the same conductivity or Seebeck coefficient.", "The values without an axis are for grains of all orientations side by side. In so low a symmetry the axes are the conductivity's principal ones, which are found anew at each doping and temperature.", "While one sign of carrier conducts, the coefficient depends on how the relaxation time changes with energy, and not on its length. The second set of values has scattering in proportion to the density of states, which in doped crystals missed measurements by more, nearly always falling short, and sometimes had the wrong sign.", "Doping only moves the Fermi level in the static crystal's bands, which is crude at 10²¹ per cm³. Phonon drag and polarons are left out, and whether the crystal can be so doped or so heated isn't calculated.", "The remaining notes are on the crystal's structure and ground state.", "The gap in r²SCAN+rVV10 is typically 20 to 30% too narrow, by our tests.", "With spin–orbit coupling a gap in r²SCAN+rVV10 is usually too narrow, so it needn't be nearer the real one than the gap without."], "caution": "Some of these results are doubtful; see the notes after them.", "structure": {"cell": {"a": 5.868, "b": 5.879, "c": 7.085, "alpha": 114.37, "beta": 113.48, "gamma": 90.86}, "sites": [["Zn", "1a", 0, 0, 0], ["Ga", "1a", 0.5206, 0.5226, 0.0012], ["Ga", "1a", 0.7549, 0.2819, 0.5158], ["Te", "1a", 0.1411, 0.121, 0.735], ["Te", "1a", 0.3788, 0.88, 0.2753], ["Te", "1a", 0.9136, 0.4189, 0.2733], ["Se", "1a", 0.6231, 0.6417, 0.7478]], "relaxed_in": "r²SCAN+rVV10", "starting_structure": "a calculated one from the Open Quantum Materials Database"}, "values": {"net_doping_per_cm3": [1e+18, 1e+19, 1e+20, 1e+21], "seebeck_coefficient_microvolt_per_K": {"300 K": [-312, -135, -66, null], "600 K": [-424, -240, -130, -67], "900 K": [-525, -335, -190, -96]}, "seebeck_coefficient_with_scattering_by_density_of_states_microvolt_per_K": {"300 K": [-264, -91, 8, null], "600 K": [-344, -155, -13, 3], "900 K": [-405, -212, -50, 2]}, "seebeck_coefficient_by_axis_microvolt_per_K": {"best conducting": {"300 K": [-315, -137, -63, null], "600 K": [-426, -240, -126, -69], "900 K": [-522, -332, -186, -98]}, "second": {"300 K": [-310, -133, -62, null], "600 K": [-420, -234, -125, -66], "900 K": [-516, -326, -183, -95]}, "third": {"300 K": [-307, -132, -77, null], "600 K": [-430, -249, -150, -67], "900 K": [-546, -357, -212, -93]}}, "conductivity_over_relaxation_time_1e18_per_ohm_m_s": {"300 K": [0.12, 1.2, 9.7, null], "600 K": [0.11, 1.1, 9.1, 58], "900 K": [0.096, 0.94, 8.1, 54]}, "conductivity_over_relaxation_time_by_axis_1e18_per_ohm_m_s": {"best conducting": {"300 K": [0.16, 1.6, 13, null], "600 K": [0.15, 1.5, 12, 75], "900 K": [0.13, 1.3, 11, 70]}, "second": {"300 K": [0.14, 1.3, 10, null], "600 K": [0.12, 1.2, 9.6, 59], "900 K": [0.1, 1.0, 8.5, 55]}, "third": {"300 K": [0.064, 0.62, 5.4, null], "600 K": [0.059, 0.58, 5.3, 41], "900 K": [0.055, 0.54, 5.0, 38]}}, "undoped_seebeck_coefficient_microvolt_per_K": {"900 K": -360}, "undoped_seebeck_coefficient_with_scattering_by_density_of_states_microvolt_per_K": {"900 K": -718}, "undoped_seebeck_coefficient_by_axis_microvolt_per_K": {"best conducting": {"900 K": -352}, "second": {"900 K": -310}, "third": {"900 K": -490}}, "undoped_conductivity_over_relaxation_time_1e18_per_ohm_m_s": {"900 K": 0.00022}, "undoped_conductivity_over_relaxation_time_by_axis_1e18_per_ohm_m_s": {"best conducting": {"900 K": 0.00031}, "second": {"900 K": 0.00025}, "third": {"900 K": 0.00012}}, "undoped_carriers_of_each_sign_per_cm3": {"900 K": 1600000000000000.0}, "fermi_level_above_the_conduction_band_bottom_eV": {"300 K": [-0.03, 0.06, 0.25, null], "600 K": [-0.12, 0.02, 0.21, 0.5], "900 K": [-0.24, -0.06, 0.17, 0.47]}, "conductivity_mass_in_electron_masses": {"300 K": [0.24, 0.24, 0.29, null], "600 K": [0.25, 0.26, 0.31, 0.48], "900 K": [0.29, 0.3, 0.35, 0.52]}, "seebeck_mass_in_electron_masses": {"300 K": [0.24, 0.24, 0.48, null], "600 K": [0.29, 0.31, 0.54, 1.2], "900 K": [0.42, 0.45, 0.64, 1.1]}, "highest_power_factor_over_relaxation_time_1e10_W_per_m_K2_s": {"300 K": 7.6, "600 K": 27, "900 K": 50}, "doping_at_that_power_factor_per_cm3": {"300 K": 7e+20, "600 K": 7e+20, "900 K": 8e+20}, "seebeck_coefficient_at_that_power_factor_microvolt_per_K": {"300 K": -40, "600 K": -76, "900 K": -105}, "with_a_coefficient_of_at_least_100_microvolt_per_K": {"highest_power_factor_over_relaxation_time_1e10_W_per_m_K2_s": {"300 K": 2.2, "600 K": 24}, "doping_at_that_power_factor_per_cm3": {"300 K": 1e+19, "600 K": 3e+20}, "seebeck_coefficient_at_that_power_factor_microvolt_per_K": {"300 K": -123, "600 K": -100}}, "gap_of_these_bands_eV": 1.58}, "ground_state": {"method": "r²SCAN+rVV10", "program": "dft", "energy_above_hull_meV_per_atom": 12, "magnetic_order": "none"}, "notes_on_the_results": {"notes": ["The bands are r²SCAN's, corrected by a fit to HSE06's own levels at 44 k-points. Near the edges the fit misses a point that is left out of it by about 4 meV, on average.", "The bands have a gap of 1.58 eV, against a gap of 1.20 eV in r²SCAN with spin–orbit coupling.", "Within 0.3 eV of their bottom, the conduction bands have minima at the zone-boundary point k = (0.5, 0.5, −0.5) (one valley), at Γ (one valley, 0.18 eV higher) and at the zone-boundary point k = (0, 0, 0.5) (one valley, 0.21 eV higher). Here k is in the reciprocal axes of the conventional cell. Valleys with a barrier of under 15 meV between them count as one.", "The undoped values hang on the gap, and the coefficient above all on the assumption that electrons and holes have the same relaxation time. At 900 K they hold only for a perfect crystal, since a real one's defects can outnumber so few carriers. At 900 K the coefficient can be tens of μV/K off, since the sums count no state over 18 kT from the Fermi level. At 300 and 600 K the gap is too wide for the sums to give them.", "A null Seebeck coefficient at one doping is where the Fermi level would lie over 0.5 eV beyond the gap, which wasn't calculated.", "The highest power factor is sought among the dopings of 10¹⁷ to 10²¹ per cm³ that give the coefficient the carriers' own sign, and leave the Fermi level within 0.5 eV of the gap. At 300 and 600 K its coefficient is under 100 μV/K in size, so the carriers' own conduction of heat would leave a poor thermoelectric."]}, "run_times": {"this_property": ["r²SCAN single point (7 atoms, 4×4×4 k-mesh): 17 s on 4 vCPUs (AMD EPYC).", "r²SCAN single point (7 atoms, 240 k-points): 14 s on 16 vCPUs (AMD EPYC).", "r²SCAN single point with band energies (7 atoms, 4×4×4 k-mesh, bands at 196 k-points): 17 s on 16 vCPUs (AMD EPYC).", "r²SCAN single point with band energies (7 atoms, 4×4×4 k-mesh, bands at 29 k-points): 22 s on 4 vCPUs (AMD EPYC).", "r²SCAN+SOC single point with band energies, 7 runs (7 atoms, 4×4×4 k-mesh): from 22 s to 79 s (both of those: bands at 101 k-points) on 16 vCPUs, summing to 6.4 min.", "Gaussian-process model of a hybrid's correction to the bands, 3 runs: 3 s each on 4 vCPUs (AMD EPYC), summing to 9 s.", "HSE06+SOC single point with band energies, 2 runs (7 atoms, 3×3×3 k-mesh, light settings): 2.0 min (bands at 12 k-points) and 2.7 min (bands at 18 k-points) on 16 vCPUs (Intel Xeon).", "BoltzTraP2, band interpolation and Boltzmann transport (7 atoms, 14 bands, 587 irreducible k-points): 17 s on 4 vCPUs (AMD EPYC).", "BoltzTraP2, band interpolation and search for valleys (7 atoms, 14 bands, 587 irreducible k-points): 12 s on 4 vCPUs (AMD EPYC).", "Together these used 3.2 vCPU-hours."]}}